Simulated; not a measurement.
{"formula": "Ni2CuZn4", "space_group": "I4/mmm", "property": "relaxed structure and formation energy", "method": {"name": "r²SCAN", "program": "dft", "known_error": "On alloys and other crystals with few anions or none in our tests, it missed measured formation enthalpies by 0.05 eV per atom and volumes by 1.5% on average. Its competing phases and elements may have used any of our builds. Put on one zero, their energies agreed within 0.13 meV per atom in nine of ten, but about one magnetic run in fifty ended in another state."}, "notes": ["A learned potential took the relaxation's first steps, and DFT finished it. No distortion of lower symmetry was looked for, except any that an order of spins or orbitals brings, so the crystal may be unstable against one.", "The hull is built from a list of measured and predicted phases of these elements, in the same method. Most of those were relaxed by a learned potential and then loosely by DFT, which in a few left the potential's cell as it was.", "In our tests the cohesive energies of 22 transition metals missed by 0.4 eV per atom on average, and a compound carries its elements' errors in proportion.", "The states at the Fermi level are averaged over about 0.1 eV.", "The formation energy is relative to ferromagnetic fcc Ni, fcc Cu and hcp Zn.", "Our list of phases has no other structure of this formula, so none was compared."], "structure": {"cell": {"a": 5.773, "c": 5.512}, "sites": [["Ni", "4c", 0, 0.5, 0], ["Cu", "2a", 0, 0, 0], ["Zn", "8f", 0.25, 0.25, 0.25]], "relaxed_in": "r²SCAN", "before_relaxation": {"source": "a calculated one from the Alexandria database", "space_group": "I4/mmm", "cell": {"a": 5.883, "c": 5.564}, "sites": [["Ni", "4c", 0, 0.5, 0], ["Cu", "2a", 0, 0, 0], ["Zn", "8f", 0.25, 0.25, 0.25]]}}, "values": {"formation_energy_eV_per_atom": -0.145, "energy_above_hull_meV_per_atom": 55, "cohesive_energy_eV_per_atom": 2.87, "band_gap_eV": 0.0, "states_at_fermi_level_per_eV_per_atom": 0.35, "unenhanced_sommerfeld_coefficient_mJ_per_K2_per_mol_of_atoms": 0.82, "density_g_per_cm3": 8.0, "volume_Å3_per_atom": 13.12, "magnetic_order": "none", "dimensions_of_bonding": 3, "is_polar": false, "nearest_neighbours_Å": {"Cu–Zn": 2.46, "Ni–Zn": 2.46}, "neighbours": {"Ni": "8 Zn at 2.46 Å and 2 Ni at 2.76 Å", "Cu": "8 Zn at 2.46 Å [cube]", "Zn": "2 Cu at 2.46 Å, 4 Ni at 2.46 Å and 6 Zn (2 at 2.76 and 4 at 2.89 Å)"}, "shortest_distances_of_other_pairs_Å": {"Ni–Cu": 2.89}, "lowest_mixture_of_other_formulas": [{"formula": "NiZn", "space_group": "P4/mmm", "share_of_atoms": 0.522, "formation_energy_eV_per_atom": -0.254, "structure_is_from": "the Materials Project"}, {"formula": "Cu5Zn8", "space_group": "I-43m", "share_of_atoms": 0.371, "formation_energy_eV_per_atom": -0.126, "structure_is_from": "the Materials Project"}, {"formula": "Ni16Zn53", "space_group": "Cmce", "share_of_atoms": 0.107, "formation_energy_eV_per_atom": -0.201, "structure_is_from": "the Materials Project"}], "energy_above_that_mixture_meV_per_atom": 55}, "notes_on_the_results": {"notes": ["No lower state came from starting with parallel or opposed spins."]}, "run_times": {"relaxation_and_ground_state": ["The learned potential PET-OMat, first guess at the structure, which DFT may not use (7 atoms): 19 s on 4 vCPUs (Intel Xeon).", "r²SCAN single point, 11 runs: from 6 s (7 atoms, 7×7×7 k-mesh, light settings) to 25 s (14 atoms, 180 k-points, spin-polarised, light settings) on 4 vCPUs (AMD EPYC), summing to 2.6 min.", "r²SCAN single point (14 atoms, 180 k-points, spin-polarised, light settings): 20 s on 16 vCPUs (AMD EPYC).", "r²SCAN relaxation (7 atoms, 8×8×8 k-mesh, 5 steps): 13 s on 4 vCPUs (AMD EPYC).", "r²SCAN single point with band energies (7 atoms, 8×8×8 k-mesh, bands at 216 k-points): 21 s on 4 vCPUs (AMD EPYC).", "Together these used 19 vCPU-minutes."]}}